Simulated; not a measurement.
{"formula": "CoCu2Al3", "space_group": "P4/mmm", "property": "magnetic ground state among collinear orders", "method": {"name": "r²SCAN", "program": "dft", "known_error": "On metals of V to Ni other than oxides and halides in our tests, it told rightly whether a magnet has a net moment or is an antiferromagnet in 82 of 96, made strong magnets' net moments 14% too large on average, and gave moments to 13 of 22 that have no magnetic order. Its competing phases and elements may have used any of our builds. Put on one zero, their energies agreed within 0.13 meV per atom in nine of ten, but about one magnetic run in fifty ended in another state."}, "notes": ["The moments are spins alone, and a site's is that within a sphere whose radius is about 0.4 of its atom's shortest bond.", "The polarisation is averaged over about 0.1 eV.", "Moments that are too large can reverse the polarisation's sign, as they do in iron.", "r²SCAN puts the magnetic metals Cr, Fe and Co too low in energy beside many of their compounds, so one that has been made can seem unstable, most of all where that element is among its competing phases.", "In our tests r²SCAN made most magnetic metals' net moments too large, a few by over half. A weak moment can be several times too large, and even a large one may not be real."], "caution": "Some of these results are doubtful; see the notes after them.", "values": {"magnetic_order": "ferromagnetic", "kind_of_order_is_decided_in_this_method": true, "net_moment_μB_per_formula_unit": 0.72, "magnetisation_T": 0.11, "site_moments_μB": {"Co": 0.9}, "spin_polarisation_at_fermi_level_percent": 26, "list_of_orders": [{"order": "parallel spins", "energy_meV_per_magnetic_atom": 0}, {"order": "spins opposed in none of the Co–Co pairs at 2.91 Å and half at 8.78 Å", "energy_meV_per_magnetic_atom": 6.8}, {"order": "spins opposed in none of the Co–Co pairs at 2.91 Å and all at 8.78 Å", "energy_meV_per_magnetic_atom": 17.9}, {"order": "spins opposed in 1/4 of the Co–Co pairs at 2.91 Å and none at 8.78 Å", "energy_meV_per_magnetic_atom": 48}]}, "structure": {"cell": {"a": 2.915, "c": 8.758}, "sites": [["Co", "1a", 0, 0, 0], ["Cu", "2g", 0, 0, 0.3277], ["Al", "1d", 0.5, 0.5, 0.5], ["Al", "2h", 0.5, 0.5, 0.1538]], "relaxed_in": "r²SCAN", "starting_structure": "a calculated one from the Alexandria database"}, "ground_state": {"method": "r²SCAN", "program": "dft", "energy_above_hull_meV_per_atom": 3}, "notes_on_the_results": {"notes": ["By their coarse meshes of k-points, the list's energies can be several meV off.", "This is the lowest state found from ten collinear starts. The list's distances and energies, per Co, are from rougher runs with fewer k-points, on the structure relaxed from parallel spins. With the full k-points, and relaxed only where that promised a gain, the best other state lies 6.2 meV per Co higher. The list leaves out further states, from +98 up."]}}